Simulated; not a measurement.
{"material": "amorphous Al₄₄Zn₃₀Hf₂₆ oxide", "family": "optical oxide films and glasses", "design": {"base": "Al", "second": "Zn", "second_percent": 30, "third": "Hf", "third_percent": 26, "fourth": null, "fourth_percent": 0}, "nominal_atomic_percent": {"Al": 17.74, "Hf": 10.48, "O": 59.68, "Zn": 12.1}, "method": "One cell of this glass, which learned potentials quenched from the melt and DFT then relaxed. One cell's values scatter about the glass's. Springs kept the hot anions from pairing. So fast a quench leaves more disorder than a real glass has, and the composition may really crystallise or unmix. VASP then calculated the cells in r²SCAN+rVV10 at one k-point, without spin. A cell counts as relaxed if no force is over 0.15 eV/Å. A learned potential proposes how the ions follow a strain or a field, and directions in which it slides are pinned. That can leave one cell's modulus a fifth too high. The moduli are Voigt's averages, an upper bound. Neighbours are counted within 1.32 times the cation's usual distance to its three nearest anions, and their means are over the cations. The mean bond length averages each kind of bond's median. The formation energy is from the elements' crystals and molecules, whose runs had their own cutoff and k-meshes, with no correction. The electrons' responses are plain r²SCAN's. The spectrum is of independent electrons on a finer mesh, with the empty bands raised by HSE06's shift. Tauc's line is fitted where α is 30,000 to 200,000 per cm, and no gap is given where it ends well below the cells' lowest transitions. The index is at 633 nm, from ε∞ in a finite field, with that spectrum's dispersion.", "check_against_measurements": {"summary": "Against measurements on dense films and bulk glasses of oxides and oxynitrides, this method's mean error, and its root-mean-square error in a change, were: density 1% low and 5% (45 cases); Young's modulus 18% low and 21% (29 cases); index 1% high and 3% (34 cases); dielectric constant κ 3% low and 37% (76 cases); Tauc gap 13% low and 23% (31 cases, and 1 with no value). Over amorphous materials of all sorts, they were 1% high and 2% for 50 bond lengths, and 1% high and 13% for 53 coordination numbers. No formation energy or thermal conductivity was compared.", "properties": {"density": {"bar": "met", "least_change_taken_as_resolved": "12%"}, "Young's modulus": {"bar": "missed, with an error in a change of 21% (23% among films), against a bar of 11% and 64% for predicting no change", "least_change_taken_as_resolved": "26%"}, "refractive index": {"bar": "missed, with an error in a change of 4.1% among films, against a bar of 3.5% and 19% for predicting no change", "least_change_taken_as_resolved": "7%"}, "dielectric constant κ": {"bar": "missed, with an error in a change of 37% (45% among films), against a bar of 15% and 90% for predicting no change", "least_change_taken_as_resolved": "57%"}, "Tauc gap": {"bar": "missed, with an error in a change of 23%, against a bar of 9% and 39% for predicting no change", "least_change_taken_as_resolved": "26%"}, "mean bond length": {"bar": "missed, with an error in a change of 2.7% among films, against a bar of 2% and 22% for predicting no change", "least_change_taken_as_resolved": "4%"}, "mean coordination number": {"bar": "missed, with an error in a change of 13% (15% among films), against a bar of 10% and 69% for predicting no change", "least_change_taken_as_resolved": "17%"}}}, "atoms_in_the_cell": {"Al": 18, "Hf": 11, "O": 61, "Zn": 12}, "density_g_per_cm3": 5.887, "youngs_modulus_gpa": 151.046, "mean_coordination": 4.854, "mean_bond_length_angstrom": 1.944, "formation_energy_ev_per_atom": -2.982, "static_dielectric_constant": 12.212, "refractive_index": 1.879, "tauc_gap_ev": 4.819, "bulk_modulus_gpa": 128.8, "shear_modulus_gpa": 57.892, "electronic_dielectric_constant": 3.445, "hse06_gap_between_levels_at_gamma_ev": 4.61, "failures": [], "structure_from_the_learned_potential": {"cubic_cell_side_angstrom": 10.597, "positions_angstrom": {"Al": [[4.263, 0.457, 10.155], [6.787, 1.466, 8.893], [1.476, 1.941, 9.893], [3.149, 6.796, 9.004], [8.544, 3.675, 2.759], [3.987, 9.63, 7.197], [9.149, 6.819, 2.057], [0.954, 9.221, 9.303], [3.331, 8.161, 0.633], [0.745, 3.21, 5.01], [6.817, 8.936, 2.432], [5.578, 3.799, 1.571], [9.72, 8.289, 7.031], [0.634, 1.797, 2.588], [9.449, 2.005, 0.044], [5.902, 6.621, 0.414], [6.908, 1.212, 1.264], [3.245, 3.167, 0.837]], "Hf": [[4.393, 6.744, 3.064], [8.262, 9.25, 10.137], [7.79, 6.402, 8.361], [1.176, 6.449, 3.385], [5.657, 0.122, 4.448], [4.72, 6.338, 6.409], [2.047, 4.46, 7.509], [3.63, 3.487, 4.287], [9.151, 0.918, 5.029], [9.234, 3.516, 7.976], [6.753, 3.17, 5.804]], "O": [[4.552, 7.487, 4.824], [6.982, 2.839, 1.984], [1.353, 0.303, 9.041], [10.262, 9.22, 10.526], [2.99, 5.317, 3.467], [6.988, 7.706, 10.055], [1.804, 2.733, 3.494], [3.906, 10.387, 3.666], [2.604, 5.926, 6.222], [10.473, 2.471, 9.214], [8.402, 2.172, 6.696], [0.345, 4.864, 4.313], [5.463, 9.943, 6.289], [3.661, 7.927, 7.61], [8.835, 8.21, 8.525], [1.69, 3.643, 0.304], [3.964, 9.751, 0.644], [1.324, 0.113, 2.818], [7.386, 10.42, 8.655], [4.703, 3.682, 0.055], [6.308, 0.017, 2.329], [4.223, 0.206, 8.463], [2.786, 7.583, 2.197], [5.532, 5.479, 1.901], [8.918, 9.614, 6.142], [8.204, 5.383, 2.005], [6.879, 8.978, 4.171], [5.803, 2.516, 7.804], [9.152, 6.707, 6.585], [7.965, 4.135, 4.449], [8.414, 0.568, 0.59], [2.651, 10.293, 6.277], [9.801, 2.405, 3.578], [5.85, 1.183, 10.43], [0.212, 6.396, 1.525], [5.595, 7.879, 1.8], [8.011, 2.582, 9.525], [3.023, 1.486, 0.317], [5.166, 4.643, 5.31], [4.244, 6.874, 10.406], [1.413, 8.046, 4.58], [6.377, 7.266, 7.193], [2.508, 2.609, 8.356], [4.199, 2.987, 2.374], [2.201, 8.167, 9.899], [9.61, 7.078, 3.734], [0.171, 4.014, 6.771], [9.42, 10.293, 3.47], [2.43, 3.259, 5.83], [4.871, 2.059, 5.262], [0.361, 1.515, 5.718], [7.516, 4.59, 7.287], [1.668, 5.778, 8.979], [0.706, 8.616, 7.627], [8.314, 8.376, 1.619], [0.354, 1.354, 0.868], [7.227, 1.458, 4.626], [4.093, 5.308, 8.145], [9.378, 5.224, 9.263], [6.652, 5.322, 9.897], [9.378, 3.351, 1.172]], "Zn": [[1.907, 7.714, 6.402], [3.093, 0.218, 2.015], [2.143, 9.869, 4.427], [7.046, 9.216, 7.09], [5.404, 4.126, 8.935], [1.368, 0.849, 7.203], [9.209, 5.539, 5.087], [3.993, 1.866, 7.223], [0.592, 5.245, 10.537], [8.248, 4.576, 0.17], [10.306, 10.068, 1.718], [8.804, 8.667, 4.359]]}}, "structure_relaxed_by_dft": {"cubic_cell_side_angstrom": 10.589, "positions_angstrom": {"Al": [[4.258, 0.456, 10.148], [6.777, 1.465, 8.891], [1.465, 1.933, 9.888], [3.147, 6.792, 8.997], [8.538, 3.674, 2.76], [3.987, 9.618, 7.189], [9.153, 6.817, 2.055], [0.964, 9.207, 9.303], [3.35, 8.153, 0.64], [0.745, 3.211, 5.012], [6.813, 8.923, 2.438], [5.573, 3.789, 1.567], [9.716, 8.289, 7.028], [0.618, 1.787, 2.594], [9.44, 2.006, 0.044], [5.902, 6.607, 0.419], [6.903, 1.207, 1.267], [3.237, 3.166, 0.831]], "Hf": [[4.398, 6.738, 3.075], [8.259, 9.245, 10.132], [7.785, 6.403, 8.363], [1.187, 6.45, 3.38], [5.652, 0.125, 4.439], [4.718, 6.322, 6.402], [2.045, 4.454, 7.507], [3.62, 3.476, 4.277], [9.139, 0.918, 5.032], [9.216, 3.514, 7.968], [6.743, 3.17, 5.793]], "O": [[4.535, 7.494, 4.836], [6.978, 2.832, 1.986], [1.35, 0.298, 9.044], [10.256, 9.205, 10.518], [2.993, 5.312, 3.467], [6.993, 7.687, 10.053], [1.8, 2.721, 3.49], [3.896, 10.4, 3.666], [2.601, 5.915, 6.206], [10.46, 2.465, 9.2], [8.401, 2.171, 6.682], [0.351, 4.856, 4.302], [5.457, 9.938, 6.276], [3.658, 7.915, 7.602], [8.82, 8.214, 8.513], [1.686, 3.643, 0.285], [3.979, 9.745, 0.651], [1.312, 0.107, 2.818], [7.379, 10.414, 8.648], [4.695, 3.68, 0.052], [6.308, 0.013, 2.334], [4.236, 0.196, 8.457], [2.79, 7.568, 2.2], [5.525, 5.467, 1.902], [8.925, 9.618, 6.135], [8.201, 5.383, 2.009], [6.875, 8.96, 4.177], [5.81, 2.51, 7.789], [9.139, 6.708, 6.582], [7.953, 4.141, 4.444], [8.405, 0.567, 0.58], [2.655, 10.303, 6.28], [9.784, 2.411, 3.58], [5.843, 1.189, 10.429], [0.22, 6.398, 1.521], [5.588, 7.871, 1.798], [8.003, 2.585, 9.518], [3.015, 1.485, 0.313], [5.163, 4.64, 5.292], [4.252, 6.864, 10.391], [1.405, 8.045, 4.578], [6.36, 7.255, 7.199], [2.5, 2.593, 8.336], [4.195, 2.976, 2.368], [2.214, 8.161, 9.901], [9.619, 7.076, 3.73], [0.164, 4.013, 6.767], [9.395, 10.301, 3.451], [2.426, 3.263, 5.824], [4.868, 2.057, 5.257], [0.36, 1.518, 5.708], [7.508, 4.588, 7.281], [1.66, 5.785, 8.961], [0.708, 8.606, 7.629], [8.311, 8.369, 1.619], [0.35, 1.357, 0.869], [7.219, 1.463, 4.619], [4.079, 5.295, 8.131], [9.373, 5.228, 9.255], [6.648, 5.314, 9.888], [9.372, 3.35, 1.173]], "Zn": [[1.909, 7.706, 6.398], [3.077, 0.221, 2.009], [2.137, 9.875, 4.433], [7.031, 9.204, 7.088], [5.405, 4.117, 8.922], [1.362, 0.867, 7.205], [9.209, 5.536, 5.086], [4.0, 1.848, 7.211], [0.588, 5.248, 10.525], [8.242, 4.572, 0.173], [10.295, 10.043, 1.717], [8.809, 8.664, 4.35]]}}, "run_times": ["melt and quench on the learned potential PET-MAD-S 1.6 (with VASP's single points, to correct its pressure), 6 runs (99 to 102 atoms): 7,005 to 9,518 s each on 4 vCPUs (AMD EPYC).", "r²SCAN+rVV10 relaxation in VASP, 6 runs (99 to 102 atoms): 559 to 1,709 s each on 16 vCPUs (AMD EPYC, Intel Xeon).", "r²SCAN response to a field in VASP, 4 runs (99 to 102 atoms): 1,364 to 1,686 s each on 16 vCPUs (AMD EPYC).", "r²SCAN+rVV10 force constants in VASP, 4 runs (99 to 102 atoms): 823 to 1,347 s each on 16 vCPUs (AMD EPYC, Intel Xeon).", "r²SCAN+rVV10 elastic constants in VASP, 6 runs (99 to 102 atoms): 1,846 to 2,462 s each on 16 vCPUs (AMD EPYC, Intel Xeon).", "HSE06 levels in VASP, 4 runs (99 to 102 atoms): 199 to 228 s each on 16 vCPUs (AMD EPYC).", "r²SCAN optical spectrum in VASP, 4 runs (99 to 102 atoms): 517 to 890 s each on 16 vCPUs (AMD EPYC, Intel Xeon)."]}